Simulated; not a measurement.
{"material": "amorphous Al₀.₅Ta₀.₅O₁.₂₂N₀.₅₂ on 4H-SiC", "family": "amorphous insulators on GaN and silicon carbide", "design": {"channel": "4H-SiC", "host": "Al", "guest": "Ta", "share": 0.5, "nitrogen": 0.3}, "what": "one periodic stack of amorphous Al₀.₅Ta₀.₅O₁.₂₂N₀.₅₂ and 4H-SiC(0001), with two interfaces", "formula": "Al20Ta20C120H24N24O56Si120", "method": "Quenched from the melt with the learned potential PET-MAD, and partly relaxed in r²SCAN with the channel's inner planes held. The barriers use this stack's line-up, HSE06 edges for the channel, and dielectric-dependent PBE0 edges for the vibrating glass. The channel is two mirrored halves, whose backs are capped with hydrogen and face each other across a gap.", "check_against_measurements": {"summary": "Barriers for holes were compared with 18 photoemission values from three groups, mostly of simple oxides on GaN. A change of insulator within one group's values was 0.63 eV off, against 1.03 eV for predicting no change, but among the metal oxides alone it was hardly better than predicting no change. Barriers for electrons failed the same check (1.6 eV off, no better than no change), and oxynitrides, the interface's own dipole and the other properties are unchecked.", "properties": {"barrier for holes": {"bar": "missed, with an error in a change of 0.63 eV, where 0.5 was allowed and predicting no change gives 1.03", "least_change_taken_as_resolved": "0.65 eV"}}, "failed": {"barrier for electrons": "an error in a change of 1.63 eV, against a bar of 0.50 and 1.60 for predicting no change"}}, "known_limit": "Against 12 measured cases on GaN and SiC, ten of this method's conduction edges were within about 0.8 eV, as often high as low. MgO's was about 3 eV too low, and that of an oxide of Al and Ti 1.5 eV too high. So a change in the barrier for electrons between insulators was no better than predicting none.", "caveats": ["By our own rule, a cell is partly crystallised if its cations' strongest Bragg peak is over half a perfect crystal's. Glassy ones have 0.15 to 0.4 of it, and some lie between.", "The hybrid's gaps of these glasses can miss those of real films by about 2 eV either way. Silica's is 9.9 eV against a measured 8.9 (Afanas'ev and Stesmans, 2000), and MgO's barriers on GaN are 2.3 eV for holes and 0.1 for electrons, against a measured 1.2 and 2.8 (Supardan and colleagues, 2019)."], "against_photoemission": "This very pair wasn't compared. In the check's Al₂O₃ on 4H-SiC, the insulator's conduction edge over the channel's valence edge is 0.82 eV below one group's measured value, and the barrier for holes is 0.71 eV above one group's measured value. In the check's Al₂Hf₂O₇ on 4H-SiC, the insulator's conduction edge over the channel's valence edge is 0.24 eV below one group's measured value, and the barrier for holes is 1.01 eV above one group's measured value. Nitrogen moves the valence edge, and this design may miss by another amount.", "quench_ps": 13.8, "partly_crystallised": false, "strongest_bragg_peak_of_the_cations": 0.245, "barriers_ev": {"electrons": -0.365, "holes": 1.704}, "r2scan_gap_at_one_k_point_ev": 1.777, "largest_force_left_ev_angstrom": 0.134, "structure_from_learned_potential": {"lattice_angstrom": [[9.228, 5.328, 0.0], [-9.228, 5.328, 0.0], [0.0, 0.0, 44.921]], "sites_fractional": [["Si", 0.9998, 0.4965, 0.6111], ["Si", 0.1649, 0.8325, 0.6104], ["Si", 0.0011, 0.9979, 0.6111], ["Si", 0.1667, 0.329, 0.6094], ["Si", 0.329, 0.6602, 0.6113], ["Si", 0.3331, 0.1701, 0.6086], ["Si", 0.5022, 0.503, 0.6108], ["Si", 0.6628, 0.8347, 0.6102], ["Si", 0.4951, 0.0023, 0.6124], ["Si", 0.6668, 0.3327, 0.6136], ["Si", 0.8334, 0.6674, 0.6095], ["Si", 0.8322, 0.1672, 0.6103], ["C", 0.1654, 0.6639, 0.5973], ["C", 0.3315, 1.0, 0.5958], ["C", 0.1647, 0.1642, 0.5952], ["C", 0.3347, 0.4991, 0.5961], ["C", 0.494, 0.8322, 0.5977], ["C", 0.505, 0.3379, 0.5968], ["C", 0.6666, 0.6692, 0.5961], ["C", 0.8328, 0.0007, 0.5969], ["C", 0.6653, 0.167, 0.5975], ["C", 0.8331, 0.4979, 0.5975], ["C", 0.9991, 0.8319, 0.5957], ["C", 0.9989, 0.3316, 0.5959], ["Si", 0.1664, 0.666, 0.5546], ["Si", 0.3331, 0.9998, 0.5543], ["Si", 0.166, 0.1659, 0.5539], ["Si", 0.334, 0.5, 0.5542], ["Si", 0.4984, 0.8332, 0.5548], ["Si", 0.5017, 0.3347, 0.5545], ["Si", 0.6665, 0.6671, 0.5541], ["Si", 0.8334, 0.0003, 0.5545], ["Si", 0.6661, 0.167, 0.5549], ["Si", 0.833, 0.4989, 0.5548], ["Si", 0.9999, 0.8333, 0.5541], ["Si", 0.9994, 0.3328, 0.5541], ["C", 0.1667, 0.5, 0.5401], ["C", 0.3333, 0.8333, 0.5401], ["C", 0.1667, 1.0, 0.5401], ["C", 0.3333, 0.3333, 0.5401], ["C", 0.5, 0.6667, 0.5401], ["C", 0.5, 0.1667, 0.5401], ["C", 0.6667, 0.5, 0.5401], ["C", 0.8333, 0.8333, 0.5401], ["C", 0.6667, 1.0, 0.5401], ["C", 0.8333, 0.3333, 0.5401], ["C", 0.0, 0.6667, 0.5401], ["C", 0.0, 0.1667, 0.5401], ["Si", 0.1667, 0.5, 0.498], ["Si", 0.3333, 0.8333, 0.498], ["Si", 0.1667, 1.0, 0.498], ["Si", 0.3333, 0.3333, 0.498], ["Si", 0.5, 0.6667, 0.498], ["Si", 0.5, 0.1667, 0.498], ["Si", 0.6667, 0.5, 0.498], ["Si", 0.8333, 0.8333, 0.498], ["Si", 0.6667, 1.0, 0.498], ["Si", 0.8333, 0.3333, 0.498], ["Si", 0.0, 0.6667, 0.498], ["Si", 0.0, 0.1667, 0.498], ["C", 0.1667, 0.6667, 0.4839], ["C", 0.3333, 0.0, 0.4839], ["C", 0.1667, 0.1667, 0.4839], ["C", 0.3333, 0.5, 0.4839], ["C", 0.5, 0.8333, 0.4839], ["C", 0.5, 0.3333, 0.4839], ["C", 0.6667, 0.6667, 0.4839], ["C", 0.8333, 0.0, 0.4839], ["C", 0.6667, 0.1667, 0.4839], ["C", 0.8333, 0.5, 0.4839], ["C", 0.0, 0.8333, 0.4839], ["C", 0.0, 0.3333, 0.4839], ["Si", 0.1667, 0.6667, 0.4419], ["Si", 0.3333, 0.0, 0.4419], ["Si", 0.1667, 0.1667, 0.4419], ["Si", 0.3333, 0.5, 0.4419], ["Si", 0.5, 0.8333, 0.4419], ["Si", 0.5, 0.3333, 0.4419], ["Si", 0.6667, 0.6667, 0.4419], ["Si", 0.8333, 0.0, 0.4419], ["Si", 0.6667, 0.1667, 0.4419], ["Si", 0.8333, 0.5, 0.4419], ["Si", 0.0, 0.8333, 0.4419], ["Si", 0.0, 0.3333, 0.4419], ["C", 1.0, 0.5, 0.428], ["C", 0.1667, 0.8333, 0.428], ["C", 0.0, 0.0, 0.428], ["C", 0.1667, 0.3333, 0.428], ["C", 0.3333, 0.6667, 0.428], ["C", 0.3333, 0.1667, 0.428], ["C", 0.5, 0.5, 0.428], ["C", 0.6667, 0.8333, 0.428], ["C", 0.5, 1.0, 0.428], ["C", 0.6667, 0.3333, 0.428], ["C", 0.8333, 0.6667, 0.428], ["C", 0.8333, 0.1667, 0.428], ["Si", 1.0, 0.5, 0.3859], ["Si", 0.1667, 0.8333, 0.3859], ["Si", 0.0, 0.0, 0.3859], ["Si", 0.1667, 0.3333, 0.3859], ["Si", 0.3333, 0.6667, 0.3859], ["Si", 0.3333, 0.1667, 0.3859], ["Si", 0.5, 0.5, 0.3859], ["Si", 0.6667, 0.8333, 0.3859], ["Si", 0.5, 1.0, 0.3859], ["Si", 0.6667, 0.3333, 0.3859], ["Si", 0.8333, 0.6667, 0.3859], ["Si", 0.8333, 0.1667, 0.3859], ["C", 0.1667, 0.6667, 0.3718], ["C", 0.3333, 0.0, 0.3718], ["C", 0.1667, 0.1667, 0.3718], ["C", 0.3333, 0.5, 0.3718], ["C", 0.5, 0.8333, 0.3718], ["C", 0.5, 0.3333, 0.3718], ["C", 0.6667, 0.6667, 0.3718], ["C", 0.8333, 0.0, 0.3718], ["C", 0.6667, 0.1667, 0.3718], ["C", 0.8333, 0.5, 0.3718], ["C", 0.0, 0.8333, 0.3718], ["C", 0.0, 0.3333, 0.3718], ["H", 0.1667, 0.6667, 0.348], ["H", 0.3333, 0.0, 0.348], ["H", 0.1667, 0.1667, 0.348], ["H", 0.3333, 0.5, 0.348], ["H", 0.5, 0.8333, 0.348], ["H", 0.5, 0.3333, 0.348], ["H", 0.6667, 0.6667, 0.348], ["H", 0.8333, 0.0, 0.348], ["H", 0.6667, 0.1667, 0.348], ["H", 0.8333, 0.5, 0.348], ["H", 0.0, 0.8333, 0.348], ["H", 0.0, 0.3333, 0.348], ["Si", 0.001, 0.5058, 0.0002], ["Si", 0.1731, 0.8404, 0.9986], ["Si", 0.0041, 0.0089, 0.9997], ["Si", 0.1734, 0.3383, 0.9994], ["Si", 0.3354, 0.6682, 0.9998], ["Si", 0.3385, 0.1711, 0.0004], ["Si", 0.5034, 0.5072, 0.999], ["Si", 0.6706, 0.8416, 0.0004], ["Si", 0.5016, 0.0022, 0.0013], ["Si", 0.6696, 0.3406, 0.9997], ["Si", 0.8335, 0.6709, 0.9998], ["Si", 0.8382, 0.1707, 0.9995], ["C", 0.1692, 0.6712, 0.0131], ["C", 0.3364, 0.005, 0.0146], ["C", 0.1718, 0.1716, 0.0139], ["C", 0.336, 0.5034, 0.0141], ["C", 0.5005, 0.8353, 0.0145], ["C", 0.5028, 0.3385, 0.0136], ["C", 0.669, 0.672, 0.0142], ["C", 0.8379, 0.0054, 0.0149], ["C", 0.6698, 0.1723, 0.0131], ["C", 0.8349, 0.5048, 0.0143], ["C", 0.0031, 0.8382, 0.0123], ["C", 0.0054, 0.3396, 0.0129], ["Si", 0.1671, 0.6675, 0.0556], ["Si", 0.3336, 0.0007, 0.0562], ["Si", 0.1675, 0.1676, 0.056], ["Si", 0.3338, 0.5005, 0.0559], ["Si", 0.4999, 0.8332, 0.0562], ["Si", 0.5005, 0.3343, 0.0558], ["Si", 0.667, 0.6675, 0.0559], ["Si", 0.8341, 0.0007, 0.0562], ["Si", 0.6673, 0.1678, 0.0556], ["Si", 0.8333, 0.5007, 0.0561], ["Si", 0.0003, 0.8342, 0.0553], ["Si", 0.0012, 0.3345, 0.0555], ["C", 0.1667, 0.5, 0.0699], ["C", 0.3333, 0.8333, 0.0699], ["C", 0.1667, 1.0, 0.0699], ["C", 0.3333, 0.3333, 0.0699], ["C", 0.5, 0.6667, 0.0699], ["C", 0.5, 0.1667, 0.0699], ["C", 0.6667, 0.5, 0.0699], ["C", 0.8333, 0.8333, 0.0699], ["C", 0.6667, 1.0, 0.0699], ["C", 0.8333, 0.3333, 0.0699], ["C", 0.0, 0.6667, 0.0699], ["C", 0.0, 0.1667, 0.0699], ["Si", 0.1667, 0.5, 0.1121], ["Si", 0.3333, 0.8333, 0.1121], ["Si", 0.1667, 1.0, 0.1121], ["Si", 0.3333, 0.3333, 0.1121], ["Si", 0.5, 0.6667, 0.1121], ["Si", 0.5, 0.1667, 0.1121], ["Si", 0.6667, 0.5, 0.1121], ["Si", 0.8333, 0.8333, 0.1121], ["Si", 0.6667, 1.0, 0.1121], ["Si", 0.8333, 0.3333, 0.1121], ["Si", 0.0, 0.6667, 0.1121], ["Si", 0.0, 0.1667, 0.1121], ["C", 0.1667, 0.6667, 0.1261], ["C", 0.3333, 0.0, 0.1261], ["C", 0.1667, 0.1667, 0.1261], ["C", 0.3333, 0.5, 0.1261], ["C", 0.5, 0.8333, 0.1261], ["C", 0.5, 0.3333, 0.1261], ["C", 0.6667, 0.6667, 0.1261], ["C", 0.8333, 0.0, 0.1261], ["C", 0.6667, 0.1667, 0.1261], ["C", 0.8333, 0.5, 0.1261], ["C", 0.0, 0.8333, 0.1261], ["C", 0.0, 0.3333, 0.1261], ["Si", 0.1667, 0.6667, 0.1682], ["Si", 0.3333, 0.0, 0.1682], ["Si", 0.1667, 0.1667, 0.1682], ["Si", 0.3333, 0.5, 0.1682], ["Si", 0.5, 0.8333, 0.1682], ["Si", 0.5, 0.3333, 0.1682], ["Si", 0.6667, 0.6667, 0.1682], ["Si", 0.8333, 0.0, 0.1682], ["Si", 0.6667, 0.1667, 0.1682], ["Si", 0.8333, 0.5, 0.1682], ["Si", 0.0, 0.8333, 0.1682], ["Si", 0.0, 0.3333, 0.1682], ["C", 1.0, 0.5, 0.182], ["C", 0.1667, 0.8333, 0.182], ["C", 0.0, 0.0, 0.182], ["C", 0.1667, 0.3333, 0.182], ["C", 0.3333, 0.6667, 0.182], ["C", 0.3333, 0.1667, 0.182], ["C", 0.5, 0.5, 0.182], ["C", 0.6667, 0.8333, 0.182], ["C", 0.5, 1.0, 0.182], ["C", 0.6667, 0.3333, 0.182], ["C", 0.8333, 0.6667, 0.182], ["C", 0.8333, 0.1667, 0.182], ["Si", 1.0, 0.5, 0.2242], ["Si", 0.1667, 0.8333, 0.2242], ["Si", 0.0, 0.0, 0.2242], ["Si", 0.1667, 0.3333, 0.2242], ["Si", 0.3333, 0.6667, 0.2242], ["Si", 0.3333, 0.1667, 0.2242], ["Si", 0.5, 0.5, 0.2242], ["Si", 0.6667, 0.8333, 0.2242], ["Si", 0.5, 1.0, 0.2242], ["Si", 0.6667, 0.3333, 0.2242], ["Si", 0.8333, 0.6667, 0.2242], ["Si", 0.8333, 0.1667, 0.2242], ["C", 0.1667, 0.6667, 0.2382], ["C", 0.3333, 0.0, 0.2382], ["C", 0.1667, 0.1667, 0.2382], ["C", 0.3333, 0.5, 0.2382], ["C", 0.5, 0.8333, 0.2382], ["C", 0.5, 0.3333, 0.2382], ["C", 0.6667, 0.6667, 0.2382], ["C", 0.8333, 0.0, 0.2382], ["C", 0.6667, 0.1667, 0.2382], ["C", 0.8333, 0.5, 0.2382], ["C", 0.0, 0.8333, 0.2382], ["C", 0.0, 0.3333, 0.2382], ["H", 0.1667, 0.6667, 0.2621], ["H", 0.3333, 0.0, 0.2621], ["H", 0.1667, 0.1667, 0.2621], ["H", 0.3333, 0.5, 0.2621], ["H", 0.5, 0.8333, 0.2621], ["H", 0.5, 0.3333, 0.2621], ["H", 0.6667, 0.6667, 0.2621], ["H", 0.8333, 0.0, 0.2621], ["H", 0.6667, 0.1667, 0.2621], ["H", 0.8333, 0.5, 0.2621], ["H", 0.0, 0.8333, 0.2621], ["H", 0.0, 0.3333, 0.2621], ["Ta", 0.7897, 0.2567, 0.7556], ["Al", 0.8081, 0.8434, 0.7238], ["Al", 0.1693, 0.1779, 0.9379], ["O", 0.3453, 0.1708, 0.9624], ["O", 0.0139, 0.0391, 0.9633], ["Al", 0.4548, 0.1504, 0.6658], ["Ta", 0.6964, 0.4046, 0.8186], ["O", 0.6967, 0.0267, 0.918], ["Al", 0.1099, 0.9327, 0.6686], ["N", 0.5166, 0.7028, 0.9171], ["O", 0.6784, 0.8264, 0.7534], ["O", 0.3226, 0.0861, 0.7952], ["O", 0.6552, 0.1496, 0.8591], ["O", 0.5185, 0.3665, 0.7008], ["Ta", 0.6185, 0.1375, 0.8996], ["O", 0.9803, 0.5122, 0.9637], ["O", 0.4587, 0.7918, 0.7019], ["N", 0.6574, 0.8466, 0.6487], ["O", 0.3428, 0.9452, 0.7411], ["O", 0.7582, 0.2682, 0.8028], ["O", 0.4866, 0.9889, 0.9649], ["Ta", 0.9731, 0.6467, 0.7331], ["O", 0.7227, 0.9316, 0.8616], ["O", 0.1763, 0.0135, 0.9199], ["O", 0.8314, 0.1634, 0.6485], ["O", 0.6721, 0.5124, 0.917], ["O", 0.3128, 0.486, 0.6961], ["O", 0.3387, 0.1297, 0.8622], ["O", 0.5149, 0.2242, 0.9145], ["O", 0.468, 0.5241, 0.7528], ["O", 0.7688, 0.2372, 0.7124], ["Al", 0.8466, 0.3298, 0.6702], ["Ta", 0.1914, 0.9981, 0.7281], ["N", 0.2869, 0.0481, 0.6922], ["Ta", 0.3939, 0.3307, 0.8725], ["N", 0.9413, 0.2172, 0.754], ["Ta", 0.5571, 0.7332, 0.8749], ["Al", 0.9545, 0.8548, 0.7767], ["O", 0.642, 0.4874, 0.7895], ["Al", 0.7929, 0.1728, 0.8335], ["O", 0.8847, 0.4678, 0.7553], ["Ta", 0.7734, 0.5619, 0.8727], ["N", 0.6682, 0.3292, 0.6541], ["O", 0.1695, 0.3317, 0.6449], ["Al", 0.9147, 0.1879, 0.7126], ["N", 0.9755, 0.2887, 0.8513], ["Al", 0.6478, 0.6471, 0.7737], ["N", 0.4455, 0.8884, 0.8075], ["N", 0.8214, 0.3364, 0.9092], ["N", 0.342, 0.3376, 0.9153], ["Al", 0.3393, 0.5761, 0.787], ["O", 0.3343, 0.6543, 0.9631], ["O", 0.8369, 0.8582, 0.9209], ["Al", 0.3272, 0.7733, 0.7269], ["Al", 0.5105, 0.3588, 0.9391], ["Al", 0.8436, 0.0235, 0.942], ["N", 0.7482, 0.7178, 0.8629], ["Al", 0.3315, 0.9995, 0.9409], ["O", 0.6267, 0.0621, 0.7618], ["Ta", 0.3328, 0.5168, 0.9321], ["O", 0.6701, 0.3614, 0.9627], ["O", 0.4878, 0.0209, 0.6482], ["N", 0.2406, 0.208, 0.7406], ["O", 0.8186, 0.7025, 0.7489], ["N", 0.9944, 0.9897, 0.649], ["Al", 0.5367, 0.8809, 0.9387], ["Ta", 0.0977, 0.1858, 0.7724], ["Ta", 0.2959, 0.9045, 0.7854], ["O", 0.3384, 0.7119, 0.7629], ["O", 0.195, 0.3385, 0.9625], ["Ta", 0.9928, 0.3155, 0.8951], ["O", 0.5216, 0.5275, 0.6481], ["Ta", 0.8479, 0.5044, 0.9345], ["O", 0.2369, 0.2937, 0.8481], ["O", 0.1555, 0.83, 0.6462], ["N", 0.1944, 0.8462, 0.8272], ["Ta", 0.8507, 0.8993, 0.8373], ["O", 0.143, 0.6652, 0.7169], ["N", 0.044, 0.0334, 0.805], ["O", 0.844, 0.0078, 0.7009], ["O", 0.0018, 0.4756, 0.6482], ["O", 0.7689, 0.0186, 0.8105], ["N", 0.9489, 0.6658, 0.9048], ["O", 0.8458, 0.1654, 0.9641], ["O", 0.8182, 0.6602, 0.9628], ["Ta", 0.5162, 0.6986, 0.6743], ["N", 0.6752, 0.8531, 0.9627], ["Ta", 0.3839, 0.3939, 0.7217], ["O", 0.981, 0.9789, 0.7468], ["Al", 0.1558, 0.3869, 0.8304], ["O", 0.4196, 0.7847, 0.8656], ["N", 0.6649, 0.6813, 0.6971], ["Ta", 0.6917, 0.5314, 0.676], ["O", 0.0065, 0.1606, 0.9159], ["O", 0.4516, 0.5366, 0.8656], ["N", 0.5071, 0.5132, 0.9608], ["O", 0.2456, 0.5815, 0.8232], ["O", 0.8413, 0.5368, 0.6996], ["Al", 0.166, 0.4586, 0.668], ["Al", 0.3102, 0.7618, 0.8357], ["O", 0.4352, 0.9552, 0.9139], ["Ta", 0.1948, 0.0231, 0.8333], ["N", 0.1687, 0.4751, 0.9065], ["Al", 0.671, 0.6897, 0.9432], ["N", 0.8622, 0.5437, 0.8371], ["O", 0.82, 0.6523, 0.646], ["O", 0.5288, 0.6877, 0.7983], ["N", 0.2038, 0.3707, 0.7901], ["N", 0.092, 0.8073, 0.7643], ["O", 0.0181, 0.8436, 0.7048], ["N", 0.5922, 0.3911, 0.8557], ["N", 0.0232, 0.9482, 0.8623], ["O", 0.8055, 0.7765, 0.8023], ["Al", 0.8368, 0.9981, 0.6611], ["O", 0.0116, 0.3414, 0.691], ["Ta", 0.6046, 0.901, 0.7849], ["Ta", 0.9982, 0.8682, 0.9021], ["O", 0.342, 0.1859, 0.644], ["O", 0.1937, 0.8582, 0.9629], ["O", 0.32, 0.6329, 0.6488]]}, "structure_after_r2scan": {"lattice_angstrom": [[9.228, 5.328, 0.0], [-9.228, 5.328, 0.0], [0.0, 0.0, 44.921]], "sites_fractional": [["Si", 0.0001, 0.4959, 0.6096], ["Si", 0.1645, 0.8343, 0.6112], ["Si", 0.9987, 0.9968, 0.6106], ["Si", 0.1626, 0.3255, 0.6086], ["Si", 0.3264, 0.6563, 0.6116], ["Si", 0.3294, 0.1655, 0.6084], ["Si", 0.4991, 0.4996, 0.61], ["Si", 0.6595, 0.8313, 0.61], ["Si", 0.4934, 0.0029, 0.6128], ["Si", 0.668, 0.3314, 0.6115], ["Si", 0.8322, 0.6642, 0.6092], ["Si", 0.8293, 0.1628, 0.6083], ["C", 0.1653, 0.6649, 0.5978], ["C", 0.3302, 0.9982, 0.5957], ["C", 0.163, 0.1621, 0.5948], ["C", 0.3318, 0.4962, 0.596], ["C", 0.4915, 0.8306, 0.5983], ["C", 0.5018, 0.3343, 0.5969], ["C", 0.6649, 0.6665, 0.5962], ["C", 0.8297, 0.9964, 0.5963], ["C", 0.6633, 0.164, 0.5964], ["C", 0.8335, 0.4975, 0.5964], ["C", 0.9975, 0.8301, 0.596], ["C", 0.9967, 0.3295, 0.595], ["Si", 0.1668, 0.6667, 0.5547], ["Si", 0.3328, 0.9992, 0.5542], ["Si", 0.1657, 0.1653, 0.5536], ["Si", 0.3335, 0.4995, 0.5541], ["Si", 0.4976, 0.8329, 0.555], ["Si", 0.501, 0.3339, 0.5543], ["Si", 0.6664, 0.6668, 0.5541], ["Si", 0.8328, 0.9992, 0.5541], ["Si", 0.6655, 0.1662, 0.5543], ["Si", 0.8334, 0.4991, 0.5542], ["Si", 0.9999, 0.833, 0.5542], ["Si", 0.999, 0.3325, 0.5536], ["C", 0.1667, 0.5, 0.5401], ["C", 0.3333, 0.8333, 0.5401], ["C", 0.1667, 1.0, 0.5401], ["C", 0.3333, 0.3333, 0.5401], ["C", 0.5, 0.6667, 0.5401], ["C", 0.5, 0.1667, 0.5401], ["C", 0.6667, 0.5, 0.5401], ["C", 0.8333, 0.8333, 0.5401], ["C", 0.6667, 1.0, 0.5401], ["C", 0.8333, 0.3333, 0.5401], ["C", 0.0, 0.6667, 0.5401], ["C", 0.0, 0.1667, 0.5401], ["Si", 0.1667, 0.5, 0.498], ["Si", 0.3333, 0.8333, 0.498], ["Si", 0.1667, 1.0, 0.498], ["Si", 0.3333, 0.3333, 0.498], ["Si", 0.5, 0.6667, 0.498], ["Si", 0.5, 0.1667, 0.498], ["Si", 0.6667, 0.5, 0.498], ["Si", 0.8333, 0.8333, 0.498], ["Si", 0.6667, 1.0, 0.498], ["Si", 0.8333, 0.3333, 0.498], ["Si", 0.0, 0.6667, 0.498], ["Si", 0.0, 0.1667, 0.498], ["C", 0.1667, 0.6667, 0.4839], ["C", 0.3333, 0.0, 0.4839], ["C", 0.1667, 0.1667, 0.4839], ["C", 0.3333, 0.5, 0.4839], ["C", 0.5, 0.8333, 0.4839], ["C", 0.5, 0.3333, 0.4839], ["C", 0.6667, 0.6667, 0.4839], ["C", 0.8333, 0.0, 0.4839], ["C", 0.6667, 0.1667, 0.4839], ["C", 0.8333, 0.5, 0.4839], ["C", 0.0, 0.8333, 0.4839], ["C", 0.0, 0.3333, 0.4839], ["Si", 0.1667, 0.6667, 0.4419], ["Si", 0.3333, 0.0, 0.4419], ["Si", 0.1667, 0.1667, 0.4419], ["Si", 0.3333, 0.5, 0.4419], ["Si", 0.5, 0.8333, 0.4419], ["Si", 0.5, 0.3333, 0.4419], ["Si", 0.6667, 0.6667, 0.4419], ["Si", 0.8333, 0.0, 0.4419], ["Si", 0.6667, 0.1667, 0.4419], ["Si", 0.8333, 0.5, 0.4419], ["Si", 0.0, 0.8333, 0.4419], ["Si", 0.0, 0.3333, 0.4419], ["C", 1.0, 0.5, 0.428], ["C", 0.1667, 0.8333, 0.428], ["C", 0.0, 0.0, 0.428], ["C", 0.1667, 0.3333, 0.428], ["C", 0.3333, 0.6667, 0.428], ["C", 0.3333, 0.1667, 0.428], ["C", 0.5, 0.5, 0.428], ["C", 0.6667, 0.8333, 0.428], ["C", 0.5, 1.0, 0.428], ["C", 0.6667, 0.3333, 0.428], ["C", 0.8333, 0.6667, 0.428], ["C", 0.8333, 0.1667, 0.428], ["Si", 1.0, 0.5, 0.3859], ["Si", 0.1667, 0.8333, 0.3859], ["Si", 0.0, 0.0, 0.3859], ["Si", 0.1667, 0.3333, 0.3859], ["Si", 0.3333, 0.6667, 0.3859], ["Si", 0.3333, 0.1667, 0.3859], ["Si", 0.5, 0.5, 0.3859], ["Si", 0.6667, 0.8333, 0.3859], ["Si", 0.5, 1.0, 0.3859], ["Si", 0.6667, 0.3333, 0.3859], ["Si", 0.8333, 0.6667, 0.3859], ["Si", 0.8333, 0.1667, 0.3859], ["C", 0.1667, 0.6667, 0.3718], ["C", 0.3333, 0.0, 0.3718], ["C", 0.1667, 0.1667, 0.3718], ["C", 0.3333, 0.5, 0.3718], ["C", 0.5, 0.8333, 0.3718], ["C", 0.5, 0.3333, 0.3718], ["C", 0.6667, 0.6667, 0.3718], ["C", 0.8333, 0.0, 0.3718], ["C", 0.6667, 0.1667, 0.3718], ["C", 0.8333, 0.5, 0.3718], ["C", 0.0, 0.8333, 0.3718], ["C", 0.0, 0.3333, 0.3718], ["H", 0.1667, 0.6667, 0.348], ["H", 0.3333, 0.0, 0.348], ["H", 0.1667, 0.1667, 0.348], ["H", 0.3333, 0.5, 0.348], ["H", 0.5, 0.8333, 0.348], ["H", 0.5, 0.3333, 0.348], ["H", 0.6667, 0.6667, 0.348], ["H", 0.8333, 0.0, 0.348], ["H", 0.6667, 0.1667, 0.348], ["H", 0.8333, 0.5, 0.348], ["H", 0.0, 0.8333, 0.348], ["H", 0.0, 0.3333, 0.348], ["Si", 0.9997, 0.5024, 0.0002], ["Si", 0.1733, 0.8386, 0.9981], ["Si", 0.0026, 0.0045, 0.0003], ["Si", 0.1713, 0.3357, 0.9998], ["Si", 0.3367, 0.6684, 0.9996], ["Si", 0.3352, 0.1682, 0.0012], ["Si", 0.5017, 0.5021, 0.9992], ["Si", 0.6699, 0.8373, 0.0009], ["Si", 0.5017, 0.001, 0.0014], ["Si", 0.6679, 0.3363, 0.0003], ["Si", 0.8325, 0.6668, 0.9997], ["Si", 0.8368, 0.1666, 0.9993], ["C", 0.1689, 0.6689, 0.0125], ["C", 0.3358, 0.003, 0.0146], ["C", 0.1693, 0.1692, 0.0142], ["C", 0.3351, 0.5021, 0.0137], ["C", 0.5008, 0.8341, 0.0146], ["C", 0.5012, 0.335, 0.0139], ["C", 0.668, 0.668, 0.0142], ["C", 0.8368, 0.0022, 0.015], ["C", 0.6699, 0.1697, 0.0133], ["C", 0.8341, 0.5018, 0.0143], ["C", 0.0025, 0.8348, 0.0121], ["C", 0.0035, 0.3364, 0.0128], ["Si", 0.1672, 0.6671, 0.0554], ["Si", 0.3335, 0.0004, 0.0562], ["Si", 0.1669, 0.1671, 0.0562], ["Si", 0.3337, 0.5005, 0.0558], ["Si", 0.4998, 0.8329, 0.0562], ["Si", 0.5002, 0.3336, 0.056], ["Si", 0.6668, 0.6667, 0.056], ["Si", 0.8339, 0.0002, 0.0563], ["Si", 0.6673, 0.1673, 0.0558], ["Si", 0.8332, 0.5003, 0.0562], ["Si", 0.0002, 0.8333, 0.0553], ["Si", 0.0008, 0.3338, 0.0556], ["C", 0.1667, 0.5, 0.0699], ["C", 0.3333, 0.8333, 0.0699], ["C", 0.1667, 1.0, 0.0699], ["C", 0.3333, 0.3333, 0.0699], ["C", 0.5, 0.6667, 0.0699], ["C", 0.5, 0.1667, 0.0699], ["C", 0.6667, 0.5, 0.0699], ["C", 0.8333, 0.8333, 0.0699], ["C", 0.6667, 1.0, 0.0699], ["C", 0.8333, 0.3333, 0.0699], ["C", 0.0, 0.6667, 0.0699], ["C", 0.0, 0.1667, 0.0699], ["Si", 0.1667, 0.5, 0.1121], ["Si", 0.3333, 0.8333, 0.1121], ["Si", 0.1667, 1.0, 0.1121], ["Si", 0.3333, 0.3333, 0.1121], ["Si", 0.5, 0.6667, 0.1121], ["Si", 0.5, 0.1667, 0.1121], ["Si", 0.6667, 0.5, 0.1121], ["Si", 0.8333, 0.8333, 0.1121], ["Si", 0.6667, 1.0, 0.1121], ["Si", 0.8333, 0.3333, 0.1121], ["Si", 0.0, 0.6667, 0.1121], ["Si", 0.0, 0.1667, 0.1121], ["C", 0.1667, 0.6667, 0.1261], ["C", 0.3333, 0.0, 0.1261], ["C", 0.1667, 0.1667, 0.1261], ["C", 0.3333, 0.5, 0.1261], ["C", 0.5, 0.8333, 0.1261], ["C", 0.5, 0.3333, 0.1261], ["C", 0.6667, 0.6667, 0.1261], ["C", 0.8333, 0.0, 0.1261], ["C", 0.6667, 0.1667, 0.1261], ["C", 0.8333, 0.5, 0.1261], ["C", 0.0, 0.8333, 0.1261], ["C", 0.0, 0.3333, 0.1261], ["Si", 0.1667, 0.6667, 0.1682], ["Si", 0.3333, 0.0, 0.1682], ["Si", 0.1667, 0.1667, 0.1682], ["Si", 0.3333, 0.5, 0.1682], ["Si", 0.5, 0.8333, 0.1682], ["Si", 0.5, 0.3333, 0.1682], ["Si", 0.6667, 0.6667, 0.1682], ["Si", 0.8333, 0.0, 0.1682], ["Si", 0.6667, 0.1667, 0.1682], ["Si", 0.8333, 0.5, 0.1682], ["Si", 0.0, 0.8333, 0.1682], ["Si", 0.0, 0.3333, 0.1682], ["C", 1.0, 0.5, 0.182], ["C", 0.1667, 0.8333, 0.182], ["C", 0.0, 0.0, 0.182], ["C", 0.1667, 0.3333, 0.182], ["C", 0.3333, 0.6667, 0.182], ["C", 0.3333, 0.1667, 0.182], ["C", 0.5, 0.5, 0.182], ["C", 0.6667, 0.8333, 0.182], ["C", 0.5, 1.0, 0.182], ["C", 0.6667, 0.3333, 0.182], ["C", 0.8333, 0.6667, 0.182], ["C", 0.8333, 0.1667, 0.182], ["Si", 1.0, 0.5, 0.2242], ["Si", 0.1667, 0.8333, 0.2242], ["Si", 0.0, 0.0, 0.2242], ["Si", 0.1667, 0.3333, 0.2242], ["Si", 0.3333, 0.6667, 0.2242], ["Si", 0.3333, 0.1667, 0.2242], ["Si", 0.5, 0.5, 0.2242], ["Si", 0.6667, 0.8333, 0.2242], ["Si", 0.5, 1.0, 0.2242], ["Si", 0.6667, 0.3333, 0.2242], ["Si", 0.8333, 0.6667, 0.2242], ["Si", 0.8333, 0.1667, 0.2242], ["C", 0.1667, 0.6667, 0.2382], ["C", 0.3333, 0.0, 0.2382], ["C", 0.1667, 0.1667, 0.2382], ["C", 0.3333, 0.5, 0.2382], ["C", 0.5, 0.8333, 0.2382], ["C", 0.5, 0.3333, 0.2382], ["C", 0.6667, 0.6667, 0.2382], ["C", 0.8333, 0.0, 0.2382], ["C", 0.6667, 0.1667, 0.2382], ["C", 0.8333, 0.5, 0.2382], ["C", 0.0, 0.8333, 0.2382], ["C", 0.0, 0.3333, 0.2382], ["H", 0.1667, 0.6667, 0.2621], ["H", 0.3333, 0.0, 0.2621], ["H", 0.1667, 0.1667, 0.2621], ["H", 0.3333, 0.5, 0.2621], ["H", 0.5, 0.8333, 0.2621], ["H", 0.5, 0.3333, 0.2621], ["H", 0.6667, 0.6667, 0.2621], ["H", 0.8333, 0.0, 0.2621], ["H", 0.6667, 0.1667, 0.2621], ["H", 0.8333, 0.5, 0.2621], ["H", 0.0, 0.8333, 0.2621], ["H", 0.0, 0.3333, 0.2621], ["Ta", 0.7682, 0.2124, 0.7611], ["Al", 0.8035, 0.8265, 0.7219], ["Al", 0.1675, 0.1655, 0.9394], ["O", 0.3343, 0.1688, 0.9633], ["O", 0.0106, 0.0288, 0.9636], ["Al", 0.4655, 0.1693, 0.6662], ["Ta", 0.6843, 0.3838, 0.8189], ["O", 0.6912, 0.0053, 0.9185], ["Al", 0.1192, 0.9571, 0.6683], ["N", 0.5148, 0.685, 0.9178], ["O", 0.6555, 0.7856, 0.7498], ["O", 0.3078, 0.0395, 0.7931], ["O", 0.6313, 0.1179, 0.8624], ["O", 0.5096, 0.3304, 0.6909], ["Ta", 0.6097, 0.1133, 0.903], ["O", 0.9784, 0.5038, 0.9635], ["O", 0.4276, 0.7425, 0.7035], ["N", 0.6509, 0.8415, 0.6489], ["O", 0.3124, 0.9026, 0.7395], ["O", 0.7304, 0.2319, 0.8068], ["O", 0.4901, 0.9881, 0.965], ["Ta", 0.9464, 0.5986, 0.7376], ["O", 0.7326, 0.929, 0.8634], ["O", 0.1783, 0.0067, 0.9199], ["O", 0.824, 0.1557, 0.6463], ["O", 0.6635, 0.486, 0.916], ["O", 0.2708, 0.4189, 0.6964], ["O", 0.3327, 0.1222, 0.8582], ["O", 0.4901, 0.1837, 0.9199], ["O", 0.4704, 0.4491, 0.7406], ["O", 0.7342, 0.2035, 0.7202], ["Al", 0.8451, 0.3238, 0.6637], ["Ta", 0.1659, 0.9714, 0.7304], ["N", 0.2798, 0.0769, 0.6969], ["Ta", 0.3839, 0.3208, 0.8724], ["N", 0.9272, 0.1882, 0.7543], ["Ta", 0.5628, 0.7238, 0.8766], ["Al", 0.924, 0.8159, 0.7773], ["O", 0.6271, 0.4604, 0.789], ["Al", 0.7698, 0.1365, 0.8377], ["O", 0.8722, 0.4328, 0.761], ["Ta", 0.7694, 0.5484, 0.8721], ["N", 0.6773, 0.3305, 0.6509], ["O", 0.1548, 0.3194, 0.6439], ["Al", 0.8855, 0.1721, 0.7135], ["N", 0.9536, 0.2644, 0.854], ["Al", 0.6057, 0.5851, 0.7645], ["N", 0.4342, 0.8311, 0.8044], ["N", 0.8115, 0.3169, 0.9105], ["N", 0.3391, 0.326, 0.9153], ["Al", 0.2956, 0.5429, 0.7888], ["O", 0.3503, 0.6676, 0.9621], ["O", 0.834, 0.8443, 0.9201], ["Al", 0.2902, 0.7276, 0.7265], ["Al", 0.5052, 0.3438, 0.94], ["Al", 0.8388, 0.009, 0.9429], ["N", 0.7363, 0.6992, 0.8607], ["Al", 0.3393, 0.0007, 0.9405], ["O", 0.6187, 0.0106, 0.7652], ["Ta", 0.3272, 0.5021, 0.9322], ["O", 0.6652, 0.3516, 0.9631], ["O", 0.4887, 0.03, 0.6486], ["N", 0.2137, 0.1707, 0.7454], ["O", 0.8001, 0.6679, 0.7489], ["N", 0.9906, 0.9928, 0.6484], ["Al", 0.5175, 0.8522, 0.9416], ["Ta", 0.074, 0.1536, 0.7749], ["Ta", 0.279, 0.8522, 0.7844], ["O", 0.2655, 0.6541, 0.7632], ["O", 0.1918, 0.3349, 0.9626], ["Ta", 0.984, 0.2979, 0.8971], ["O", 0.5153, 0.5217, 0.6477], ["Ta", 0.8415, 0.4873, 0.9347], ["O", 0.2199, 0.287, 0.8524], ["O", 0.16, 0.845, 0.6471], ["N", 0.1918, 0.8117, 0.827], ["Ta", 0.851, 0.8866, 0.8384], ["O", 0.1083, 0.6291, 0.715], ["N", 0.034, 0.9964, 0.8065], ["O", 0.8316, 0.9966, 0.7006], ["O", 0.0034, 0.4734, 0.6467], ["O", 0.7708, 0.0045, 0.8121], ["N", 0.942, 0.6481, 0.9047], ["O", 0.8432, 0.1555, 0.9639], ["O", 0.8141, 0.6513, 0.9626], ["Ta", 0.5137, 0.687, 0.6732], ["N", 0.6736, 0.8428, 0.963], ["Ta", 0.3464, 0.3126, 0.7144], ["O", 0.9544, 0.9459, 0.749], ["Al", 0.1288, 0.36, 0.8327], ["O", 0.4282, 0.7747, 0.8656], ["N", 0.6634, 0.67, 0.6956], ["Ta", 0.6893, 0.5207, 0.6753], ["O", 0.0034, 0.1459, 0.9165], ["O", 0.4523, 0.5271, 0.8659], ["N", 0.5043, 0.502, 0.9608], ["O", 0.2282, 0.5525, 0.8263], ["O", 0.8209, 0.5163, 0.7026], ["Al", 0.1493, 0.438, 0.6687], ["Al", 0.3104, 0.7359, 0.8367], ["O", 0.4261, 0.9261, 0.9151], ["Ta", 0.1906, 0.9889, 0.8321], ["N", 0.1631, 0.4619, 0.9072], ["Al", 0.6674, 0.6786, 0.9445], ["N", 0.8527, 0.5261, 0.8367], ["O", 0.8184, 0.6436, 0.6457], ["O", 0.4875, 0.623, 0.7883], ["N", 0.1722, 0.3385, 0.7926], ["N", 0.0662, 0.7727, 0.7653], ["O", 0.0092, 0.8533, 0.7032], ["N", 0.5866, 0.3754, 0.8564], ["N", 0.0228, 0.9191, 0.8632], ["O", 0.7702, 0.7728, 0.8014], ["Al", 0.831, 0.9939, 0.6608], ["O", 0.9767, 0.3225, 0.6901], ["Ta", 0.6117, 0.853, 0.7862], ["Ta", 0.0001, 0.8537, 0.9039], ["O", 0.3287, 0.1685, 0.6442], ["O", 0.1974, 0.8583, 0.9626], ["O", 0.3157, 0.6199, 0.6491]]}, "definitions": "The barrier for holes is the channel's valence edge less the insulator's, and that for electrons is the insulator's conduction edge less the channel's. By our own rule, the glass's valence edge passes over one filled level for every 20 anions, which in oxides usually puts it 0.2 to 0.7 eV under the highest, and with nitrogen can put it further. Its conduction edge passes over up to as many empty levels that are spread over fewer than ten atoms.", "run_times": ["r²SCAN and HSE06 on the channel's crystal (8 atoms): 8 s on 16 vCPUs (Intel Xeon).", "melt, quench and vibrations of the glass with PET-MAD, 6 runs (115 atoms): 1,092 to 2,468 s each on 4 vCPUs (AMD EPYC, Intel Xeon).", "r²SCAN relaxation of the glass in the DFT code, 6 runs (115 atoms): 115 to 683 s each on 16 vCPUs (AMD EPYC).", "levels of the glass in the DFT code, once with HSE06 and twice with dielectric-dependent PBE0, 6 runs (115 atoms): 207 to 1,092 s each on 16 vCPUs (AMD EPYC).", "melt and quench of the insulator on the channel with PET-MAD, 10 runs (288 atoms): 711 to 1,909 s each on 16 vCPUs (AMD EPYC, Intel Xeon).", "r²SCAN relaxation of the stack in the DFT code, 10 runs (384 atoms): 188 to 749 s each on 16 vCPUs (AMD EPYC, Intel Xeon)."]}